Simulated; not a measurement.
{"material": "amorphous Sb₅₃Se₄₇", "nominal_atomic_percent": {"Sb": 53.0, "Se": 47.0}, "how_its_cells_were_made": "A learned potential (a NEP) cooled 6 melts of about 100 atoms (starting temperature 1200 K) at 0.7 K/ps, under 0.3 GPa, and another, PET-MAD, annealed them. VASP, in r²SCAN+rVV10 without spin, then relaxed each glass's atoms and volume at 0 K. The melts were cooled under a load, which was chosen to bring six trial glasses near their measured densities. So fast a quench leaves more disorder than a real glass has, and the composition may really crystallise or unmix.", "cell": "Number 5 of 6. One cell's values scatter about the glass's.", "atoms_in_the_cell": {"Sb": 52, "Se": 46}, "structure": {"method": "A learned potential's quench, last relaxed in r²SCAN+rVV10 by our DFT code.", "cubic_cell_side_angstrom": 14.501, "positions_angstrom": {"Sb": [[8.23, 9.07, 9.67], [4.18, 3.9, 1.39], [1.01, 0.35, 5.09], [1.54, 4.89, 8.53], [9.11, 0.96, 5.06], [13.51, 1.9, 8.37], [8.73, 4.28, 7.68], [12.36, 2.51, 0.09], [10.36, 7.97, 11.3], [5.84, 13.22, 9.56], [7.02, 11.94, 4.78], [4.06, 7.84, 6.14], [2.57, 12.84, 8.2], [14.17, 9.35, 10.74], [10.9, 8.15, 2.24], [8.02, 1.15, 0.72], [9.34, 5.86, 4.3], [7.13, 14.19, 6.75], [8.91, 10.81, 14.2], [8.21, 13.44, 11.37], [8.67, 4.63, 13.73], [1.86, 8.01, 0.28], [10.83, 13.15, 5.1], [1.36, 8.47, 8.48], [11.79, 4.22, 4.68], [1.47, 3.68, 12.28], [12.2, 9.31, 14.34], [4.78, 2.34, 8.72], [13.26, 12.98, 2.39], [4.84, 11.09, 13.19], [1.15, 11.59, 13.44], [0.06, 10.18, 1.22], [12.28, 4.42, 11.35], [10.91, 2.22, 2.67], [3.63, 5.26, 13.4], [5.23, 1.56, 12.21], [0.4, 3.83, 0.52], [7.21, 7.54, 1.99], [0.58, 10.96, 7.24], [5.05, 7.29, 10.37], [12.1, 12.88, 12.93], [4.83, 11.06, 7.87], [2.22, 1.69, 1.23], [4.11, 9.9, 2.78], [3.75, 5.2, 4.95], [11.48, 1.05, 11.74], [13.72, 6.81, 14.29], [5.03, 1.45, 5.94], [1.01, 4.84, 5.66], [11.37, 12.25, 8.77], [11.59, 9.21, 6.24], [0.21, 7.28, 4.31]], "Se": [[11.25, 4.86, 14.23], [8.67, 9.66, 2.56], [9.45, 7.72, 6.15], [8.69, 1.79, 12.84], [4.08, 12.98, 11.51], [1.12, 12.81, 3.46], [13.98, 6.42, 11.72], [7.4, 4.51, 5.45], [3.46, 13.81, 5.85], [2.26, 9.45, 5.21], [5.42, 8.8, 0.63], [12.25, 9.8, 3.82], [8.9, 7.22, 14.45], [2.35, 9.24, 12.56], [3.19, 12.22, 0.44], [2.64, 1.35, 12.48], [2.9, 5.93, 2.57], [10.42, 2.45, 6.87], [3.63, 9.55, 9.65], [9.48, 11.74, 6.92], [9.97, 5.45, 10.7], [8.28, 3.65, 1.69], [11.93, 8.75, 9.4], [6.7, 8.78, 11.76], [9.64, 11.26, 11.53], [5.42, 1.2, 0.29], [5.84, 8.74, 4.44], [1.62, 2.27, 8.1], [14.38, 11.78, 9.79], [6.96, 12.53, 14.05], [12.95, 5.83, 2.89], [13.45, 7.37, 6.6], [10.03, 14.46, 9.59], [12.99, 4.47, 8.78], [5.52, 4.16, 12.02], [12.97, 0.8, 3.67], [12.81, 13.5, 7.07], [6.85, 7.07, 8.58], [4.25, 4.85, 8.16], [5.09, 12.29, 3.07], [2.19, 2.22, 3.79], [7.35, 2.58, 9.13], [13.91, 0.9, 10.72], [8.7, 13.1, 3.21], [14.04, 13.95, 0.0], [10.45, 12.86, 0.42]]}}, "density": {"method": "The volume that VASP's r²SCAN+rVV10 gave after the learned potential's quench.", "known_error": "It was about 4% under the measured density in 32 chalcogenide glasses and films.", "g_per_cm3": 5.43}, "thermal_conductivity": {"method": "Calculated by the harmonic theory of Allen and Feldman, in r²SCAN+rVV10 without spin, by our plane-wave PAW DFT code. That relaxed the cell's atoms again at its volume, to 0.003 eV/Å, and found its force constants by perturbation theory, at 300 eV and Γ. They were interpolated to 4×4×4 wavevectors, with the long-ranged forces of the Born charges. A mode's diffusivity sums its couplings to the others by the heat flux, and we gave that sum's delta function a Gaussian's standard deviation of 0.32 meV, which is four spacings of the lower half of the modes. The modes have Bose–Einstein statistics, and the structure is frozen at every temperature. Anharmonicity, the long free paths of sound waves, any electrons' heat and a film's interfaces are left out.", "known_error": "It usually reads low, and it failed its check on changes. For about 35 chalcogenide glasses and films at room temperature, it gave a median of about 0.75 of the measured value, and 0.6 to 1.15 for eight in ten. Most bulk selenides read about 0.7, as did Ge₂Sb₂Te₅, the best-measured film, while one laboratory's films and two Te-rich glasses mostly read high. It followed the changes among bulk Ge–Ga–Se glasses, but among like tellurides it did worse than assuming none. Other temperatures are unchecked, and many such glasses soften or crystallise below 600 K.", "cautions": ["Some of these results are doubtful; see the notes after them."], "at_300_k_w_per_m_k": 0.182, "along_x_y_and_z_at_300_k_w_per_m_k": [0.206, 0.162, 0.178], "by_temperature_w_per_m_k": {"100 K": 0.166, "150 K": 0.175, "200 K": 0.179, "250 K": 0.181, "300 K": 0.182, "400 K": 0.183, "500 K": 0.184, "600 K": 0.184}, "notes_on_the_results": {"cautions": ["In this cell, some interpolated modes away from Γ are imaginary, and are left out."]}}, "dielectric_response": {"method": "Perturbation theory in r²SCAN+rVV10 by our DFT code, on one shifted k-point, with the ions' part from the harmonic modes at Γ. One soft mode can dominate that part in a cell.", "known_error": "These weren't checked against measurements, and defect levels in a quenched cell's gap can inflate them. In 99 chalcogenide cells the electronic constant was a median 6% above that of a method in VASP, and the static one 9%. In this cell, the program warned that the k-points may be too few for this response.", "electronic_dielectric_constant": 15.0, "static_dielectric_constant": 35.3, "mean_born_charges_e": {"Sb": 2.2, "Se": -2.49}}, "run_times": ["r²SCAN+rVV10 relaxation, perturbation theory with a field and Allen–Feldman sums in our DFT code (98 atoms): 1,146 s on 16 vCPUs (AMD EPYC)."]}